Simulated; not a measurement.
{"formula": "WMoSe2S2", "space_group": "P-6m2", "property": "point defect", "of": {"defect": "Re on W's site"}, "method": {"name": "r²SCAN+rVV10 supercell at one k-point, searched from several starting structures in PBEsol, corrected for its size, and set against HSE06's band edges", "program": "VASP 6.6.1, with our DFT code for the band edges and the permittivity, and pydefect 0.10.1 for the correction"}, "notes": ["Charges from +3 to −1 were calculated, in a supercell of 54 atoms whose images lie 9.7 Å apart. There, at one mean-value k-point, away from Γ, VASP relaxed 18 defect structures with PBEsol, and then, with r²SCAN+rVV10, the best at each charge that the defect held. A relaxation stops, often at its first step in the second functional, once it is predicted to gain under 4 meV more in the first or 8 meV in the second, and that gain is counted. One that runs out of steps may have up to 50 meV left. The size correction (after Kumagai and Oba) uses a static permittivity of 6.1 to 14.9 by axis.", "Where Re has a partly filled d or f shell, its levels are less sure, since r²SCAN misplaces such a shell.", "Spin–orbit coupling is left out, though it is strong in the 5d shell of Re, so any level or spin that involves that shell is less sure."], "caution": "Some of these results are doubtful; see the notes after them.", "structure": {"cell": {"a": 3.232, "c": 12.814}, "sites": [["W", "1a", 0, 0, 0], ["Mo", "1d", "1/3", "2/3", 0.5], ["Se", "2g", 0, 0, 0.3687], ["S", "2h", "1/3", "2/3", 0.1204]], "relaxed_in": "r²SCAN+rVV10", "starting_structure": "a calculated one from the Alexandria database"}, "values": {"host_band_gap_eV": 1.25, "stable_charges": [1, 0], "transition_levels": [{"charges": "+1/0", "above_valence_band_eV": 0.81, "below_conduction_band_eV": 0.44}], "formation_energy_with_fermi_level_at_valence_band_top_eV": {"+1": 0.32, "0": 1.13, "-1": 2.68}, "formation_energy_with_fermi_level_in_mid_gap_eV": 0.95, "growth_for_these_energies": {"favours_the_defect": "most", "chemical_potentials_from_elements_at_0_K_eV": {"Re": -0.23, "W": -0.88}, "in_equilibrium_with": ["the phases into which the crystal would decompose, in its place", "solid WS₂ from the Materials Project", "solid MoSe₂ from the Materials Project", "solid Mo₃Se₄S₂ from our own calculations", "solid Re₂Se₃S from OQMD"]}, "unpaired_electrons": {"+1": 0, "0": 1}, "capture_of_a_carrier": {"charge_before": 0, "captures": "hole", "zero_phonon_line_eV": 0.81, "relaxation_energy_eV": 0.2, "mean_phonon_energy_meV": 21, "huang_rhys_factor": 9.4, "classical_barrier_to_nonradiative_capture_eV": 0.49, "emission_peak_if_radiative_eV": 0.62, "emission_width_at_300_K_eV": 0.24}}, "ground_state": {"method": "r²SCAN+rVV10", "program": "our DFT code", "energy_above_hull_meV_per_atom": 13, "magnetic_order": "none"}, "notes_on_the_results": {"notes": ["Aligned by the mean electrostatic potential, HSE06's valence-band top lies 0.23 eV below r²SCAN+rVV10's, and its conduction-band bottom 0.10 eV above r²SCAN+rVV10's, whose gap is 0.93 eV with the supercell's settings. These values leave out spin–orbit coupling, which narrows the ground state's gap by 0.04 eV. Unless it is said below, a deep level stays put while those edges move, so its depth changes by that edge's shift.", "No negative state was found to be stable in the gap (though the crossing (0/−1) lies only 0.30 eV inside the conduction band).", "At a charge of +1, it has 6 S at 2.40 Å, where W had 6 S at 2.42 Å. At a charge of 0, with one unpaired electron and 49% of the atoms' spin on one Re, it has 6 S at 2.38 to 2.42 Å, where W had 6 S at 2.42 Å.", "These energies put the crystal 13 meV per atom above its competing phases of other formulas, which is within the functional's error, so it is taken as level with them, which narrows the chemical potentials' range or fixes them.", "At a charge of 0 the defect can capture a hole from the valence-band top, which frees 0.81 eV. The atoms then move, by 2.3 amu^½ Å in mass-weighted distance, and give 0.20 eV to phonons, so the emission peaks at 0.62 eV. By the forces that set off that motion, the phonons' mean energy is 21 meV, and so the Huang–Rhys factor is 9.4. That makes the band 0.15 eV wide at half its height in the cold, and 0.24 eV at 300 K. The two states' parabolas cross 0.49 eV up, which is the classical barrier to capture without light. Any error in HSE06's gap passes into these energies. Stiff modes rule the phonons' mean energy, so the Huang–Rhys factor is a lower bound. This isn't the light of a transition within Re's own d or f shells, which wasn't calculated. In our tests in GaN, this method's emission peaks were 0.15 to 0.9 eV too low.", "At a charge of −1, where it isn't stable, the last carriers may be the band's own, which only so small a cell holds near the defect. Each charge's spin was chosen at a k-point that splits degenerate levels, and in PBEsol unless another came close there, so a higher one may be the true one. Only the nearest neighbours are listed, so longer bonds may be left out.", "The remaining notes are on the crystal's structure and ground state.", "At its size, the gap in r²SCAN+rVV10 is typically 20 to 40% too narrow, by our tests, and can be under half the real one."], "on_the_method": {"known_error": "Twenty donors' levels were 0.15 eV from measured ones on average, but the seven deeper than 0.1 eV were 0.4 off and the worst 1.4; formation energies were 0.5 eV off for Schottky and Frenkel pairs, nearly all in halides, and a like calculation of neutral oxygen vacancies was 0.8 eV off."}}, "run_times": {"this_property": ["Our DFT code, r²SCAN single point, 2 runs (6 atoms): 3 s (98 k-points) and 6 s (432 k-points) on 4 vCPUs (AMD EPYC).", "Our DFT code, r²SCAN single point with band energies, 3 runs (6 atoms): from 6 s (300 k-points, bands at 12 k-points) to 20 s (300 k-points, bands at 124 k-points) on 4 vCPUs, summing to 35 s.", "Our DFT code, HSE06 single point with band energies (6 atoms, 243 k-points, bands at 2 k-points): 54 s on 16 vCPUs (Intel Xeon).", "Our DFT code, HSE06 single point (6 atoms, 243 k-points): 59 s on 16 vCPUs (AMD EPYC).", "Our DFT code, r²SCAN DFPT Γ-point phonons, permittivity and Born charges with their ground state (6 atoms, 300 k-points, further k-points of its own for the field's response): 19 s on 16 vCPUs (AMD EPYC).", "pydefect, finite-size charge corrections, 19 runs: 2 to 4 s each on 4 vCPUs, summing to 51 s.", "Its runs, timed or not, include those on the perfect crystal, and any on an element, but not those behind its hull of competing phases."]}}